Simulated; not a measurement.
{"formula": "HfGe2", "space_group": "Cmcm", "property": "dilute substitutional solute", "of": {"solute": "P"}, "method": {"name": "r²SCAN supercell, relaxed in a fixed cell and corrected for its strain", "program": "dft", "known_error": "In pure non-magnetic metals, plain r²SCAN missed 22 measured heats of solution by 0.13 eV on average and up to 0.5, 32 changes of volume by 0.6 Å³ and up to 3.8, with transition metals' the worst, and 18 bindings with a vacancy by 0.07 eV and up to 0.2, and all three heats at saturation were 0.3 to 0.7 eV too high; no compound was checked."}, "notes": ["One atom of P took the place of one of Ge or Hf in a supercell of 54 atoms that repeats every 9.4 Å, and the atoms were relaxed in the fixed cell. Each of three unlike sites was calculated.", "An element's sites are numbered in the order in which the structure lists them.", "The values leave out spin–orbit coupling."], "structure": {"cell": {"a": 3.788, "b": 15.046, "c": 3.747}, "sites": [["Hf", "4c", 0, 0.1065, 0.25], ["Ge", "4c", 0, 0.4409, 0.25], ["Ge", "4c", 0, 0.7499, 0.25]], "relaxed_in": "r²SCAN", "starting_structure": "a measured one from the Crystallography Open Database"}, "values": {"replaces": "Ge", "site": ["Ge", "4c", 0, 0.7499, 0.25], "heat_of_solution_from_its_element_eV": -0.17, "chemical_potential_of_the_replaced_atom_for_that_heat_from_its_element_eV": -0.06, "heat_of_solution_at_saturation_eV": 1.33, "change_of_volume_Å3_per_solute_atom": -1.3}, "ground_state": {"method": "r²SCAN", "program": "dft", "energy_above_hull_meV_per_atom": 0, "magnetic_order": "none"}, "notes_on_the_results": {"notes": ["Its heat of solution on Ge2 is −0.17 eV, counted from black P (space group Cmce; measured enthalpies usually start from red P or else from white P, which lies higher), so dissolving it gives off heat. That is for the growth of the host that favours the solute most, with a chemical potential, counted from the element at 0 K, of −0.06 eV for Ge, in equilibrium with solid HfGe (structure by analogy). The heat would be −0.14 eV on Ge1 and 2.23 eV on Hf, in the growth that favours each. So those differences needn't be site preferences. The P prefers the site of Ge2 to that of Hf by 2.52 eV where the host is grown poorest in Ge, and the site of Ge2 to that of Hf by 2.34 eV where it is poorest in Hf. At saturation the heat on Ge2 is 1.33 eV, with chemical potentials, counted from the elements at 0 K, of −1.43 eV for P and 0.00 eV for Ge, in equilibrium with elemental Ge and solid HfP from the Materials Project. The higher the heat at saturation, the less dissolves.", "With the P on Ge2, relaxing moves the nearest atoms: 4 Ge by under 0.01 Å; 4 Hf by 0.06 Å inwards. The P stays on the site, and as nearest neighbours has 4 Ge at 2.66 Å and 4 Hf at 2.81 Å. By the cell's stress and the host's bulk modulus, each atom of P would shrink the crystal by 1.3 Å³, or 7% of a mean atom's volume. This state has no moments, and no run started with one on the solute.", "On Ge1 the P would change the volume by −2.3 Å³, and has 2 Ge at 2.60 Å and 6 Hf at 2.70 to 3.06 Å. On Hf it would change the volume by +6.0 Å³, ends 0.83 Å off the site, and has 4 Ge at 2.43 Å.", "No site between the atoms was calculated. Each cell was relaxed again after the P had been pushed 0.3 Å off its place, so that no symmetry could hold it. That gained no more than 0.02 eV. A lower form may still have been missed. Zero-point motion and the entropy of vibrations are left out."]}, "run_times": {"this_property": ["Choice of a supercell: 3 s on 16 vCPUs (AMD EPYC).", "r²SCAN single point (6 atoms, 1,296 k-points): 21 s on 4 vCPUs (AMD EPYC).", "r²SCAN single point, 2 runs (6 atoms, 1,296 k-points): 23 s each on 4 vCPUs (AMD EPYC).", "r²SCAN single point, 3 runs (54 atoms, 144 k-points): 1.7 to 2.3 min each on 16 vCPUs (AMD EPYC), summing to 6.3 min.", "r²SCAN relaxation in a fixed cell, 9 runs (54 atoms, 16 k-points): from 32 s (4 steps) to 93 s (8 steps) on 16 vCPUs (AMD EPYC), summing to 8.1 min.", "Together these used 3.9 vCPU-hours.", "Its runs, timed or not, include those on the perfect crystal, but not any shared ones behind its elements' energies and its competing phases."]}}